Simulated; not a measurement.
{"formula": "Cd4TeSeS2", "space_group": "I-42m", "property": "point defect", "of": {"defect": "F on Te's site"}, "method": {"name": "HSE06 supercell at one k-point, with the atoms held where r²SCAN+rVV10 left them after a search in PBEsol, and corrected for its size", "program": "VASP 6.6.1, with our DFT code for the band gap and the permittivities, and pydefect 0.10.1 for the correction", "known_error": "Twenty donors' levels were 0.13 eV from measured ones on average, but the eight deeper than 0.1 eV were 0.3 off and the worst 1.2."}, "notes": ["Charges from +1 to −1 were calculated, in a supercell of 48 atoms whose images lie 11.4 Å apart. There, at one mean-value k-point, away from Γ, VASP relaxed twelve defect structures with PBEsol, and then, with r²SCAN+rVV10, the best at each charge that the defect held. A relaxation stops, often at its first step in the second functional, once it is predicted to gain under 4 meV more in the first or 8 meV in the second, and that gain is counted. One that runs out of steps may have up to 50 meV left. The size correction (after Kumagai and Oba) uses a static permittivity of 9.8.", "Only the nearest neighbours are listed, so longer bonds may be left out.", "A shallow level's depth isn't the hybrid's own, since the model takes its mass and permittivity from the study in r²SCAN.", "The remaining notes are on the crystal's structure and ground state.", "Without spin–orbit coupling, a narrow gap in r²SCAN+rVV10 of a compound of Sb, Te, Hg or Tl can be too wide as well as too narrow.", "With spin–orbit coupling a gap in r²SCAN+rVV10 is usually too narrow, so it needn't be nearer the real one than the gap without."], "values": {"host_band_gap_eV": 1.59, "stable_charges": [1, 0], "transition_levels": [{"charges": "+1/0", "above_valence_band_eV": 1.57, "below_conduction_band_eV": 0.02, "kind": "shallow donor"}]}, "structure": {"cell": {"a": 6.09, "c": 12.104}, "sites": [["Cd", "8i", 0.2392, 0.2392, 0.3644], ["Te", "2a", 0, 0, 0], ["Se", "2b", 0, 0, 0.5], ["S", "4d", 0, 0.5, 0.25]], "relaxed_in": "r²SCAN+rVV10", "starting_structure": "a calculated one from the Alexandria database"}, "ground_state": {"method": "r²SCAN+rVV10", "program": "our DFT code", "energy_above_hull_meV_per_atom": 24, "magnetic_order": "none"}, "notes_on_the_results": {"notes": ["VASP then ran HSE06 on three of the defect's structures and on the perfect cell, with the atoms held. Those are the states that were stable in r²SCAN or might become so, and the hybrid hasn't tested any other charge. The valence-band top is the perfect cell's highest level, moved by r²SCAN's step from its k-point to the true top, and the gap of 1.6 eV is HSE06's by our DFT code. These values leave out spin–orbit coupling, which narrows the ground state's gap by 0.14 eV.", "As the Fermi level rises through the gap, the defect's charge goes from +1 to 0. (+1/0) is shallow: no deeper state of its electron was found, and a hydrogen-like model with a calculated band mass of 0.13 free-electron masses binds it by roughly 0.019 eV. No negative state was found to be stable in the gap (though the crossing (+1/−1) lies only 0.05 eV inside the conduction band).", "Counting from the valence-band top, the study from r²SCAN+rVV10's energies, in the same gap, has (+1/−1) at 1.45 eV.", "At a charge of +1, it has 3 Cd at 2.37 to 2.40 Å, where Te had 4 Cd at 2.78 Å (of which 1 Cd is now 3.62 Å away), and lies 0.5 Å off the site."]}, "run_times": {"this_property": ["Our DFT code, r²SCAN single point, 2 runs (8 atoms): 6 s (75 k-points) and 24 s (200 k-points) on 4 vCPUs.", "Our DFT code, r²SCAN single point with band energies, 3 runs (8 atoms, 75 k-points): from 10 s (bands at 4 k-points) to 15 s (bands at 3 k-points) on 4 vCPUs (Intel Xeon), summing to 36 s.", "Our DFT code, HSE06 single point (8 atoms, 75 k-points): 44 s on 16 vCPUs (AMD EPYC).", "Our DFT code, r²SCAN DFPT Γ-point phonons, permittivity and Born charges with their ground state (8 atoms, 5×5×5 k-mesh, 8×8×8 k-mesh for the density and further k-points of its own for the field's response): 2.3 min on 16 vCPUs (AMD EPYC).", "pydefect, finite-size charge corrections, 15 runs: 2 to 4 s each on 4 vCPUs, summing to 43 s.", "Its runs, timed or not, include those on the perfect crystal, and the semilocal search for the defect's structures."]}}